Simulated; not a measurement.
{"formula": "Pt3Zn", "space_group": "C2/m", "property": "optical response and colour of a metal", "method": {"name": "r²SCAN", "program": "dft", "known_error": "In our tests on 21 metals, its reflectance near 633 nm missed the measured one by 4 percentage points in the median, but by 19 to 28 in copper, TiN and AuAl₂, and in an earlier test by 38 in VN."}, "notes": ["The spectrum is that of independent particles, without local fields or spin–orbit coupling. The free electrons' damping isn't calculated, but taken as 0.1 eV. The transitions between bands are smeared by 0.1 eV, and their lifetimes, which would smooth peaks and dips, are left out.", "A reflectance is a flat surface's at normal incidence, and the colour is that of its mirror reflection in daylight. They and ε are means over polarisations. The film is free-standing and has that mean ε, and the sunlight is AM1.5G. The sphere is far smaller than the wavelength, and a value for a range is a mean over photon energy.", "The lowest plasmon is taken as the first energy at which ε₁ rises through zero with an ε₂ under 2, or under 5 if that zero is sharp."], "structure": {"cell": {"a": 9.184, "b": 2.782, "c": 4.75, "beta": 102.08}, "sites": [["Pt", "2a", 0, 0, 0], ["Pt", "4i", 0.2425, 0, 0.7456], ["Zn", "2d", 0, 0.5, 0.5]], "relaxed_in": "r²SCAN", "starting_structure": "a calculated one from the Alexandria database"}, "values": {"unscreened_plasma_energy_of_free_electrons_eV": 5.91, "least_unscreened_plasma_energy_over_polarisations_eV": 4.78, "polarisation_of_plasmon_and_onset": "in the direction in which the crystal conducts best", "lowest_plasmon_eV": null, "interband_onset_eV": null, "reflectance_percent": {"450 nm": 59, "550 nm": 63, "633 nm": 67, "650 nm": 67}, "permittivity_at_633_nm": {"ε1": -11, "ε2": 20}, "interband_ε2": {"0.5 eV": 95, "0.75 eV": 59, "1 eV": 40, "1.25 eV": 32, "1.5 eV": 27, "2 eV": 19, "3 eV": 12, "5 eV": 5.5}, "plasmonic_quality_−ε1/ε2_at_633_nm": 0.56, "colour_CIELAB": {"L*": 84, "a*": 1, "b*": 4, "C*": 4}, "sunlight_absorbed_by_an_opaque_piece_percent": 30, "daylight_through_a_10_nm_film_percent": 23, "width_of_hyperbolic_range_eV": 0.0, "absorption_of_a_small_sphere_in_water_um2_per_um3": {"400 to 700 nm": 16, "700 to 1350 nm": 3.6}, "mean_interband_ε2_from_800_to_2500_nm": 45}, "ground_state": {"method": "r²SCAN", "program": "dft", "energy_above_hull_meV_per_atom": 43, "magnetic_order": "none"}, "notes_on_the_results": {"notes": ["The free electrons' plasma energy is 5.91 eV (7.4 along b, 5.3 nearly perpendicular to the ab plane and 4.8 at 6° from a). The plasmon is given for light polarised in the direction in which the crystal conducts best. That polarisation's ε₁ first rises through zero at 5.00 eV, but with an ε₂ of 5.1 that is too damped to count as a plasmon. That polarisation has no plasmon up to 24 eV.", "For light polarised in the direction in which the crystal conducts best, the ε₂ of the transitions between bands is already over 1 at 0.3 eV, the lowest energy that is looked at, so no onset is given.", "At 633 nm, depending on the polarisation, the reflectance runs from 64 to 72%, a contrast of 8 points.", "The absorption of a small sphere of it in water has no strong, clear peak between 0.5 and 5 eV, but rises to 75 μm² per μm³ by 5 eV. The sphere's plasmon needs ε₁ near −3.5 and a small ε₂.", "From 6.73 eV to 7.30 eV, ε₁ is negative for one polarisation and positive for another, and that is the widest of several such stretches. But to count as hyperbolic it has to be larger in size than ε₂ in both, and no such range is 0.05 eV wide. Within that stretch it comes nearest at 7.00 eV, where ε is −0.43 + 5.7i nearly perpendicular to the bc plane and 0.93 + 6.7i along b.", "The remaining notes are on the crystal's structure and ground state.", "The crystal lies 43 meV per atom above another structure of this formula, a measured one (COD 1522607) in space group Pm-3m."]}, "run_times": {"this_property": ["r²SCAN single point with independent-particle optics (4 atoms, 1,024 k-points, 69 bands, k·p interpolation between the k-points): 2.1 min on 4 vCPUs (Intel Xeon)."]}}